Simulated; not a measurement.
{"formula": "La4Os6O19", "space_group": "I23", "property": "surface energy and work function", "of": {"face": "(2 1 1)", "terminations": ["O, with O at 0.45 Å, Os at 0.69 Å, Os (out of OsO) at 1.04 Å and 3 O at 1.39 Å beneath it as cut", "O (out of OsO), with O at 0.52 Å, LaO3 at 0.91 Å and OsO at 1.37 Å beneath it as cut"]}, "method": {"name": "r²SCAN on a slab", "program": "dft", "known_error": "In our r²SCAN tests on four faces of Fe and Ni, work functions were 0.25 to 1.0 eV too low, and Fe's mean surface energy matched measurement; other magnets' are untested."}, "notes": ["The slab was started in the crystal's magnetic order, and no other was tried at the face.", "The surface stress is rough: in our test on one face of a metal, it went from 0.8 to 1.9 N/m with the mesh and the thickness.", "The moments are sizes, for each element's outermost atoms, however deep those lie. Each is within a sphere whose radius is about 0.4 of its atom's shortest bond, so a change in that bond at the face changes the value by that alone.", "The cut isn't flat, but goes round some atoms.", "The cut breaks 14.0 La–O (2.50 to 2.94 Å), 8.0 Os–O (1.96 to 2.01 Å) and 1.0 Os–Os (2.45 Å) bonds per nm², for the two new faces together.", "The slab's two sides differ, so its energy and stress are their means, and any pair of numbers is in the order of the terminations.", "The slab is bare and stoichiometric. A learned potential (PET-OMat) chose its cut and starting positions, from which r²SCAN relaxed it, with its middle held. A reconstruction may have been missed, and no other thickness was tried.", "The values leave out spin–orbit coupling.", "The remaining notes are on the crystal's structure and ground state.", "Without a U, r²SCAN can turn an insulating oxide or halide with moments into a metal.", "The magnetic orders were compared without spin–orbit coupling, which is strong on Os, and can change which is lowest.", "r²SCAN can give a metal moments that are too large, or that the real one lacks, and can choose the wrong order."], "caution": "Some of these results are doubtful; see the notes after them.", "structure": {"cell": {"a": 9.048}, "sites": [["La", "8c", 0.1594, 0.1594, 0.1594], ["Os", "12e", 0.3649, 0.5, 0], ["O", "2a", 0, 0, 0], ["O", "12d", 0.3237, 0, 0], ["O", "24f", 0.0226, 0.3441, 0.7169]], "relaxed_in": "r²SCAN", "starting_structure": "a measured one from the Crystallography Open Database", "slab": {"atoms": 87, "thickness_A": 11.1, "surface_cell": {"a": 7.84, "b": 12.79, "gamma": 89.9}}}, "values": {"mean_surface_energy_J_per_m2": 1.41, "work_function_eV": [5.15, 4.31], "mean_tensile_surface_stress_averaged_over_directions_N_per_m": 1.5, "outer_atoms_move_out_from_slab_middle_A": [{"O": -0.46}, {"O": -0.14}], "moment_within_spheres_of_topmost_atoms_μB": [{"Os": 0.44}, {"Os": 0.04}], "their_moment_within_spheres_in_the_crystal_μB": [{"Os": 0.58}, {"Os": 0.58}]}, "ground_state": {"method": "r²SCAN", "program": "dft", "energy_above_hull_meV_per_atom": 0, "magnetic_order": "ferrimagnetic"}, "notes_on_the_results": {"notes": ["Relaxing moves O atoms by up to 2.1 Å, so the values are of a face that has rearranged, and may no longer end as it was cut.", "The remaining notes are on the crystal's structure and ground state.", "In its magnetic order, a distortion shifts atoms by up to 0.01 Å, which is averaged out in the structure that is given.", "Spin–orbit coupling takes the ground state's density of states at the Fermi level from 0.03 to 0.09 per eV per atom."]}, "run_times": {"this_property": ["The learned potential PET-OMat, first guess at the structure, which DFT may not use (29 atoms): 11 s on 4 vCPUs (AMD EPYC).", "The learned potential PET-OMat, screening and relaxations of candidate slabs, 4 runs: from 2.9 min (at most 96 atoms, 1 face) to 8.7 min (at most 159 atoms, 4 faces) on 16 vCPUs (AMD EPYC), summing to 19 min.", "r²SCAN relaxation in a fixed cell, 4 runs (spin-polarised, cell with vacuum): from 4.5 min (58 atoms, 25 k-points, 9 steps) to 21 min (87 atoms, 15 k-points, 20 steps) on 16 vCPUs (AMD EPYC), summing to 49 min.", "r²SCAN relaxation in a fixed cell (87 atoms, 16 k-points, spin-polarised, cell with vacuum, 8 steps): 12 s on one H100 GPU.", "r²SCAN single point, 5 runs (spin-polarised): from 3.2 min (58 atoms, 49 k-points, cell with vacuum) to 8.1 min (87 atoms, 35 k-points, cell with vacuum) on 16 vCPUs (AMD EPYC), summing to 27 min.", "r²SCAN single point, 3 runs (spin-polarised): from 9 s (29 atoms, 539 k-points) to 24 s (87 atoms, 35 k-points, cell with vacuum) on one H100 GPU, summing to 43 s.", "r²SCAN single point with band energies (87 atoms, 35 k-points, bands at 17 k-points, spin-polarised, cell with vacuum): 10 min on 16 vCPUs (AMD EPYC).", "Together these used 28 vCPU-hours and 55 s of an H100.", "These runs were for 5 cuts of its faces together."]}}